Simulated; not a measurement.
{"formula": "MgInSn2Se5", "space_group": "Cmc2_1", "property": "Mössbauer parameters", "of": {"nucleus": "119Sn"}, "method": {"name": "r²SCAN+rVV10", "program": "dft", "known_error": "In our tests its isomer shifts missed 27 measured ones by 0.12 mm/s on average, and its splittings were typically a quarter off, and too large for tin(II)."}, "notes": ["The parameters are for atoms at rest. Velocities are for the γ ray of 23.87 keV. The splitting has the sign of eQVzz, for the excited level's tabulated quadrupole moment Q of −132 mb (Stone, IAEA, INDC(NDS)-0833, 2021). A site's number counts its element's sites in the structure's order.", "The isomer shift is against CaSnO₃ or SnO₂, from the density at the nucleus by a straight line that is fitted to the measured shifts of 27 sites. How well it ranks similar crystals hasn't been tested.", "Spin–orbit coupling is left out, which can move the gradients at and beside In and Sn. In our tests it moved some heavy elements' by next to nothing, and Bi's in Bi₂Se₃ by over half."], "structure": {"cell": {"a": 3.941, "b": 18.804, "c": 12.883}, "sites": [["Mg", "4a", 0, 0.1951, 0], ["In", "4a", 0, 0.4452, 0.3996], ["Sn", "4a", 0, 0.1217, 0.2961], ["Sn", "4a", 0, 0.167, 0.6631], ["Se", "4a", 0, 0.0464, 0.0236], ["Se", "4a", 0, 0.3063, 0.6477], ["Se", "4a", 0, 0.31, 0.3455], ["Se", "4a", 0, 0.3436, 0.0179], ["Se", "4a", 0, 0.4771, 0.7395]], "relaxed_in": "r²SCAN+rVV10", "starting_structure": "a calculated one from the Alexandria database"}, "values": {"sites": {"Sn1": {"isomer_shift_mm_per_s": 3.52, "quadrupole_splitting_mm_per_s": -1.36, "Vzz_1e21_V_per_m2": 16.0, "asymmetry": 0.42, "Vzz_axis": "at 89° to its shortest bond (to Se)"}, "Sn2": {"isomer_shift_mm_per_s": 2.69, "quadrupole_splitting_mm_per_s": 0.57, "Vzz_1e21_V_per_m2": -6.74, "asymmetry": 0.28, "Vzz_axis": "at 14° to its shortest bond (to Se)"}}, "mean_isomer_shift_mm_per_s": 3.11}, "ground_state": {"method": "r²SCAN+rVV10", "program": "dft", "energy_above_hull_meV_per_atom": 105, "magnetic_order": "none"}, "notes_on_the_results": {"notes": ["By Löwdin's projections, Sn1's valence shell holds 1.86 s and 1.68 p electrons, of which the p orbital along the axis of Vzz holds 0.47 electrons, and the two across it 0.60 each on average; Sn2's valence shell holds 1.62 s and 1.90 p electrons, of which the p orbital along the axis of Vzz holds 0.68 electrons, and the two across it 0.61 each on average. These counts move charge from anions to cations, so they compare only between sites with like neighbours, and to about 0.03 electron. In our tests an imbalance of under 0.2 electron followed the gradient poorly. In a few test crystals an s electron was worth about +3.6 mm/s of shift, and a p electron −0.4."]}, "run_times": {"this_property": ["r²SCAN+rVV10 single point with electric field gradients, 2 runs (18 atoms): 33 s (180 k-points) and 54 s (432 k-points) on 16 vCPUs (AMD EPYC).", "r²SCAN+rVV10 single point (18 atoms, 180 k-points): 55 s on 16 vCPUs (AMD EPYC).", "Together these used 38 vCPU-minutes."]}}